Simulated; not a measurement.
{"material": "amorphous SiO₂/largely crystalline HfO₂ with an oxide layer of 50% Ca and 50% La, at 3.6×10¹⁴ cations/cm²", "family": "thinner and thicker dipole layers between amorphous silica and largely crystalline hafnia", "design": {"dopant": "Ca", "codopant": "La", "share": 50, "cations": 4}, "added_cations_1e14_per_cm2": {"Ca": 1.81, "La": 1.81}, "method": "Learned potentials made this structure. NEP89 quenched the two films, and PET-MAD relaxed them, and then, with every mass set to 25 u, melted the middle of the stack at 5000 K, held it at 3200 K for 4.5 ps, cooled it to 1400 K in 9 ps and then to 100 K, and relaxed it. r²SCAN at 500 eV (PAW, Γ point, dipole correction) then relaxed it for up to 12 steps, towards 0.12 eV/Å. Atoms tagged 0 stayed where the potentials put them, and those tagged 2 moved as one body. The undoped stacks' and crystalline oxides' values were calculated beforehand in the DFT code, with the same PAW files. A threshold shift is the vacuum step of a blank, which is the same stack with a layer of HfO₂, less this stack's. The blank's layer has as many cations as this one. What HSE06 adds to the blank is taken from a blank with eight. No cell was tested for whether bonds still join the silica to the hafnia.", "check_against_measurements": "At this dose the method failed its check. With La, Al and Y, mean shifts from the blank were 0.165 V off, where predicting no shift gives 0.166, though the three came out in the measured order. From the stack with no layer, which wasn't the check's zero, they were 0.05 V off. The measured values were interpolated or scaled from other doses, and the other elements and quantities are unchecked at this one. No measured shift was compared for Ca. Measured with La alone, in other stacks: −55 mV for each 10¹⁴/cm² (Suarez-Segovia et al., IEEE Electron Device Letters), and −0.35 V from a cap of unknown dose (Sato et al., VLSI Symposium 2008).", "limits": "There is no silicon channel, gate metal or fixed charge, and the layer was put at the interface by hand. The potentials have no explicit long-range electrostatics. PET-MAD's energies favour large dipoles more than r²SCAN's do, so it probably exaggerates differences between layers. The slab's free faces can set its gap. The melt's height is fixed by an assumed volume for each oxide, which the added thickness mostly repeats.", "note": "This is one small glass. Its step scatters from glass to glass by 0.6 to 1.2 V, depending on the layer, so only the mean of many is a prediction. A state's shares are as the DFT code divides it among the atoms, and another division would give other shares.", "zero_of_the_shifts": "The blank only adds HfO₂ to HfO₂, which should shift nothing, yet its vacuum step lies 0.21 ± 0.05 V from that of the stack with no layer, for an unknown cause. So the zero of these shifts is unsure by about that much, and those from the blank were mostly more negative than the measured ones.", "threshold_shift_of_all_cells_V": {"mean": -0.35, "standard_error": 0.078, "cells": 127, "mean_from_the_stack_with_no_layer": -0.136}, "r2SCAN": {"vacuum_step_hafnia_less_silica_eV": -0.584, "slab_gap_eV": 3.843, "highest_filled_state_shares": {"O": 0.94, "Si": 0.03, "Hf": 0.0, "Ca": 0.03, "La": 0.0}, "lowest_empty_state_shares": {"O": 0.39, "Si": 0.0, "Hf": 0.61, "Ca": 0.0, "La": 0.0}, "threshold_shift_V": -0.729, "largest_force_left_eV_per_angstrom": 0.064, "dopants": {"Ca": {"effective_coordination_number": 3.68, "oxygen_bond_angstrom": 2.267, "share_of_its_oxygens_on_Si": 0.71, "share_of_its_oxygens_on_Hf": 0.43}, "La": {"effective_coordination_number": 4.6, "oxygen_bond_angstrom": 2.377, "share_of_its_oxygens_on_Si": 0.4, "share_of_its_oxygens_on_Hf": 0.7}}, "Si_O_Si_bridges": 45, "oxygens_on_one_Si": 6, "O_O_bonds": 0}, "structure_from_the_learned_potentials": {"cell_angstrom": [10.5, 10.5, 28.0], "elements": "O Si O Si O O O Si Si Si Si O O O O O O O Si O O O O O O O O Si Si O O O Si Si Si Si O O O O O Si O Si Si O O Si O O O Si Si Si O O Si O O O O O O O O O O Si Si O O Si O O O O Hf O Hf O Hf O O O O O O O Hf O O O O Hf O Hf Hf Hf Hf Hf O O O O O O O O Hf Hf O O O O O O O O Hf Hf O O Hf O Hf O O Hf O Hf O Hf O O Hf O Hf O Hf Hf O Hf O O Ca La O O O O La Ca O", "tags": "111000110111011110001100110111010010110011110001111000000001000001000001122112111111121221121221221122221211112111222112122222222112112122121122111111111", "positions_angstrom": [[9.107, 4.081, 12.496], [2.948, 2.175, 12.377], [6.322, 2.837, 9.694], [8.991, 2.382, 6.574], [5.299, 9.043, 7.473], [9.316, 6.219, 5.488], [1.882, 1.18, 13.037], [8.296, 0.75, 11.972], [4.609, 7.704, 8.056], [2.065, 4.997, 11.601], [5.971, 2.684, 13.067], [1.612, 10.423, 10.32], [9.418, 9.768, 7.835], [10.475, 8.033, 16.765], [6.984, 5.48, 9.972], [3.345, 6.001, 11.828], [4.52, 4.869, 9.786], [3.86, 3.095, 8.361], [1.38, 1.75, 6.933], [6.755, 5.609, 5.48], [2.469, 3.738, 12.599], [4.606, 7.594, 9.681], [10.026, 8.776, 5.487], [5.055, 3.831, 6.222], [5.883, 3.992, 11.991], [8.419, 1.378, 10.426], [8.08, 2.36, 7.928], [3.797, 7.438, 11.127], [9.56, 5.421, 11.78], [8.608, 6.58, 12.406], [10.437, 7.407, 7.686], [7.86, 9.751, 11.861], [5.292, 5.45, 6.154], [2.692, 6.386, 6.505], [2.646, 0.904, 9.622], [8.342, 5.941, 9.114], [2.336, 8.026, 10.789], [9.534, 5.515, 10.09], [0.071, 2.704, 6.846], [8.96, 0.892, 5.869], [2.009, 4.472, 10.05], [0.582, 0.19, 13.331], [0.697, 5.684, 12.026], [1.112, 9.043, 10.944], [9.948, 10.167, 6.337], [8.339, 5.241, 7.673], [8.464, 3.611, 5.655], [7.392, 1.684, 9.227], [9.716, 0.915, 12.821], [0.771, 9.304, 12.48], [7.096, 1.647, 12.66], [4.161, 2.634, 6.839], [5.199, 0.071, 7.988], [8.218, 5.172, 6.054], [0.951, 0.298, 6.335], [2.693, 2.35, 6.167], [10.4, 7.28, 6.055], [2.547, 5.174, 7.598], [3.906, 0.121, 8.966], [10.328, 8.558, 10.092], [8.208, 7.57, 8.954], [5.4, 6.366, 7.521], [3.919, 6.022, 5.471], [6.625, 0.3, 8.696], [1.715, 1.569, 8.496], [3.156, 1.907, 10.792], [4.995, 1.237, 6.862], [9.597, 8.398, 8.685], [3.162, 4.442, 8.926], [3.12, 7.67, 7.399], [1.366, 6.71, 5.653], [5.937, 4.269, 10.35], [8.026, 2.942, 18.457], [1.746, 9.845, 22.525], [1.747, 6.347, 22.529], [2.776, 6.195, 18.374], [3.953, 4.497, 18.386], [1.744, 2.845, 22.526], [6.502, 9.916, 16.936], [0.045, 6.4, 18.834], [4.044, 1.233, 18.404], [2.422, 0.889, 17.258], [2.853, 3.916, 16.612], [5.302, 6.298, 18.828], [2.757, 2.863, 18.879], [4.151, 4.597, 20.516], [5.885, 6.322, 14.95], [9.401, 4.603, 20.514], [2.897, 8.096, 22.101], [4.998, 9.864, 18.743], [0.032, 9.869, 18.735], [9.404, 8.095, 20.516], [5.965, 9.734, 15.076], [2.893, 1.096, 22.098], [6.672, 1.098, 20.712], [1.344, 6.498, 16.969], [0.311, 9.845, 20.996], [5.562, 6.347, 21.0], [3.955, 7.944, 18.446], [9.103, 8.1, 18.337], [9.398, 1.102, 20.513], [1.426, 4.597, 20.711], [9.437, 9.849, 22.464], [9.435, 2.85, 22.465], [8.021, 6.318, 18.538], [9.439, 6.347, 22.471], [4.798, 8.072, 12.197], [5.158, 8.005, 16.91], [0.971, 9.949, 16.826], [9.235, 4.683, 18.302], [6.676, 4.598, 20.71], [0.77, 10.228, 14.863], [7.971, 9.87, 18.59], [5.256, 1.287, 16.851], [4.147, 1.097, 20.515], [6.998, 6.347, 22.528], [4.188, 9.848, 22.473], [0.021, 2.917, 18.914], [6.654, 2.87, 16.937], [8.143, 1.098, 22.097], [10.443, 1.308, 16.91], [4.188, 6.344, 22.469], [8.147, 8.096, 22.1], [1.431, 8.096, 20.71], [2.894, 4.595, 22.1], [6.995, 2.849, 22.527], [6.678, 8.095, 20.711], [5.558, 2.848, 20.999], [6.997, 9.846, 22.526], [9.053, 1.111, 18.369], [2.442, 8.604, 17.337], [5.559, 9.846, 21.0], [7.735, 1.102, 16.73], [7.682, 8.118, 16.801], [0.308, 2.847, 20.996], [2.644, 6.493, 15.426], [8.145, 4.598, 22.099], [1.422, 1.096, 20.709], [1.348, 2.769, 17.401], [0.31, 6.348, 21.0], [5.356, 2.872, 18.82], [6.559, 6.373, 17.008], [4.153, 8.102, 20.518], [4.185, 2.846, 22.468], [7.097, 7.882, 11.434], [4.02, 4.73, 14.792], [0.305, 4.644, 16.917], [4.409, 2.114, 13.117], [5.316, 4.568, 16.881], [7.89, 4.683, 16.549], [4.51, 8.278, 14.58], [7.868, 5.036, 14.083], [6.232, 3.309, 14.552]]}, "structure_after_r2SCAN": {"cell_angstrom": [10.5, 10.5, 28.0], "elements": "O Si O Si O O O Si Si Si Si O O O O O O O Si O O O O O O O O Si Si O O O Si Si Si Si O O O O O Si O Si Si O O Si O O O Si Si Si O O Si O O O O O O O O O O Si Si O O Si O O O O Hf O Hf O Hf O O O O O O O Hf O O O O Hf O Hf Hf Hf Hf Hf O O O O O O O O Hf Hf O O O O O O O O Hf Hf O O Hf O Hf O O Hf O Hf O Hf O O Hf O Hf O Hf Hf O Hf O O Ca La O O O O La Ca O", "tags": "111000110111011110001100110111010010110011110001111000000001000001000001122112111111121221121221221122221211112111222112122222222112112122121122111111111", "positions_angstrom": [[9.03, 4.266, 12.523], [2.987, 2.274, 12.304], [6.266, 2.858, 9.643], [8.991, 2.382, 6.574], [5.299, 9.043, 7.473], [9.316, 6.219, 5.488], [1.917, 1.249, 12.894], [8.238, 0.899, 11.952], [4.609, 7.704, 8.056], [2.035, 5.064, 11.55], [5.943, 2.857, 13.04], [1.653, 10.463, 10.335], [9.418, 9.768, 7.835], [10.246, 8.593, 16.507], [6.978, 5.488, 9.928], [3.321, 6.074, 11.793], [4.5, 4.913, 9.753], [3.86, 3.095, 8.361], [1.38, 1.75, 6.933], [6.755, 5.609, 5.48], [2.463, 3.817, 12.538], [4.6, 7.606, 9.671], [10.026, 8.776, 5.487], [5.055, 3.831, 6.222], [5.836, 4.104, 11.917], [8.374, 1.457, 10.399], [8.08, 2.36, 7.928], [3.728, 7.517, 11.071], [9.543, 5.537, 11.739], [8.611, 6.77, 12.232], [10.437, 7.407, 7.686], [7.738, 9.917, 11.908], [5.292, 5.45, 6.154], [2.692, 6.386, 6.505], [2.67, 0.941, 9.614], [8.342, 5.941, 9.114], [2.251, 8.01, 10.669], [9.557, 5.516, 10.054], [0.071, 2.704, 6.846], [8.96, 0.892, 5.869], [1.986, 4.508, 10.022], [0.561, 0.342, 13.166], [0.684, 5.764, 11.998], [1.094, 9.091, 10.91], [9.948, 10.167, 6.337], [8.339, 5.241, 7.673], [8.464, 3.611, 5.655], [7.351, 1.712, 9.203], [9.727, 1.064, 12.632], [0.782, 9.379, 12.45], [7.125, 1.864, 12.682], [4.161, 2.634, 6.839], [5.199, 0.071, 7.988], [8.218, 5.172, 6.054], [0.951, 0.298, 6.335], [2.693, 2.35, 6.167], [10.4, 7.28, 6.055], [2.547, 5.174, 7.598], [3.906, 0.121, 8.966], [10.288, 8.631, 10.094], [8.208, 7.57, 8.954], [5.4, 6.366, 7.521], [3.919, 6.022, 5.471], [6.625, 0.3, 8.696], [1.715, 1.569, 8.496], [3.2, 1.995, 10.723], [4.995, 1.237, 6.862], [9.597, 8.398, 8.685], [3.162, 4.442, 8.926], [3.12, 7.67, 7.399], [1.366, 6.71, 5.653], [5.917, 4.304, 10.288], [7.805, 3.513, 18.175], [1.484, 10.432, 22.209], [1.485, 6.934, 22.213], [2.55, 6.754, 18.044], [3.712, 5.063, 18.072], [1.482, 3.432, 22.21], [6.291, 10.486, 16.64], [-0.189, 6.968, 18.526], [3.816, 1.805, 18.102], [2.21, 1.441, 16.977], [2.664, 4.437, 16.273], [5.067, 6.873, 18.519], [2.511, 3.446, 18.56], [3.889, 5.184, 20.2], [5.715, 6.831, 14.65], [9.139, 5.19, 20.198], [2.635, 8.683, 21.785], [4.766, 10.428, 18.43], [-0.204, 10.444, 18.484], [9.142, 8.682, 20.2], [5.726, 10.309, 14.794], [2.631, 1.683, 21.782], [6.41, 1.685, 20.396], [1.124, 7.077, 16.654], [0.049, 10.432, 20.68], [5.3, 6.934, 20.684], [3.747, 8.495, 18.149], [8.859, 8.66, 18.04], [9.136, 1.689, 20.197], [1.164, 5.184, 20.395], [9.175, 10.436, 22.148], [9.173, 3.437, 22.149], [7.785, 6.886, 18.24], [9.177, 6.934, 22.155], [4.659, 8.276, 12.107], [4.941, 8.554, 16.598], [0.773, 10.489, 16.652], [9.02, 5.256, 17.994], [6.414, 5.186, 20.394], [0.659, 10.524, 14.708], [7.749, 10.445, 18.279], [5.037, 1.843, 16.567], [3.885, 1.684, 20.199], [6.736, 6.934, 22.212], [3.926, 10.435, 22.157], [-0.21, 3.491, 18.582], [6.421, 3.416, 16.682], [7.881, 1.685, 21.781], [10.233, 1.85, 16.596], [3.926, 6.932, 22.153], [7.885, 8.683, 21.784], [1.169, 8.684, 20.394], [2.632, 5.182, 21.784], [6.733, 3.436, 22.211], [6.416, 8.683, 20.395], [5.296, 3.435, 20.683], [6.735, 10.433, 22.21], [8.83, 1.695, 18.057], [2.241, 9.14, 17.039], [5.297, 10.433, 20.684], [7.517, 1.672, 16.434], [7.461, 8.686, 16.494], [0.046, 3.434, 20.68], [2.46, 7.042, 15.123], [7.883, 5.185, 21.783], [1.16, 1.683, 20.393], [1.126, 3.334, 17.072], [0.048, 6.935, 20.684], [5.111, 3.45, 18.514], [6.349, 6.943, 16.704], [3.891, 8.69, 20.202], [3.923, 3.434, 22.152], [7.002, 8.055, 11.429], [3.894, 5.284, 14.51], [0.106, 5.227, 16.608], [4.43, 2.19, 13.039], [5.111, 5.143, 16.593], [7.695, 5.248, 16.276], [4.188, 8.888, 14.375], [7.723, 5.4, 13.944], [6.127, 3.652, 14.447]]}, "run_times": ["melt and quench of 2 cells with the learned potential PET-MAD, 64 runs (153 atoms): 2,078 to 5,791 s each on 4 vCPUs (AMD EPYC, Intel Xeon).", "r²SCAN relaxation, 127 runs (153 atoms): 92 to 796 s each on 16 vCPUs (AMD EPYC, Intel Xeon).", "HSE06 single point, 4 runs (153 atoms): 467 to 1,190 s each on 16 vCPUs (AMD EPYC, Intel Xeon)."]}